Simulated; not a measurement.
{"formula": "Na2PuSbS4", "space_group": "P2/m", "property": "relaxed structure and formation energy", "method": {"name": "r²SCAN", "program": "dft", "known_error": "On compounds of Pa to Cm in our tests, with or without rVV10, it missed over 50 measured formation enthalpies by 0.07 to 0.08 eV per atom and 147 volumes by 2.2% on average."}, "notes": ["A learned potential took the relaxation's first steps, and DFT finished it. No distortion of lower symmetry was looked for, except any that an order of spins or orbitals brings, so the crystal may be unstable against one.", "The values with spin–orbit coupling rest on a further run, with no atom moved and the spins started along c. All the others leave it out. With Pa to Cm we haven't tested the coupling's effect on the formation energy against measurement, and it can differ much between functionals and between programs.", "The hull is built from a list of measured and predicted phases of these elements, in the same method. Most of those were relaxed by a learned potential and then loosely by DFT, which in a few left the potential's cell as it was.", "In our tests the cohesive energies of Th to Cm missed by up to 1 eV per atom.", "The density takes Pu's mass number as 244.", "A label such as Na1 counts that element's sites, in the structure's order.", "Our list of phases has no other structure of this formula, so none was compared.", "A partly filled 5f shell has several states in r²SCAN, and a calculation can end in one that is up to 0.1 eV per atom above the lowest, with another gap and another ranking of the magnetic orders.", "The moments on plutonium are the spins alone, without the orbital moment, which opposes the spin and is usually as large or larger. The real moments on plutonium, and their order, may be quite different, or they may vanish. With five 5f electrons plutonium's real moment is about 1 μB at most, and with six it is zero, so a larger spin here doesn't mean a larger real moment.", "Plutonium has no stable isotope, so this crystal is radioactive.", "With spin–orbit coupling a gap in r²SCAN is usually too narrow, so it needn't be nearer the real one than the gap without.", "r²SCAN can choose the wrong magnetic order, or give one to a crystal that really has none."], "structure": {"cell": {"a": 7.005, "b": 4.043, "c": 7.006, "beta": 109.43}, "sites": [["Na", "1a", 0, 0, 0], ["Na", "1e", 0.5, 0.5, 0], ["Pu", "1f", 0, 0.5, 0.5], ["Sb", "1g", 0.5, 0, 0.5], ["S", "2m", 0.2472, 0, 0.7315], ["S", "2n", 0.2581, 0.5, 0.2691]], "relaxed_in": "r²SCAN", "before_relaxation": {"source": "a calculated one from the Alexandria database", "space_group": "P2/m", "cell": {"a": 7.018, "b": 4.03, "c": 7.054, "beta": 109.43}, "sites": [["Na", "1a", 0, 0, 0], ["Na", "1e", 0.5, 0.5, 0], ["Pu", "1f", 0, 0.5, 0.5], ["Sb", "1g", 0.5, 0, 0.5], ["S", "2m", 0.2421, 0, 0.726], ["S", "2n", 0.2567, 0.5, 0.27]]}}, "values": {"formation_energy_eV_per_atom": -1.343, "energy_above_hull_meV_per_atom": 30, "cohesive_energy_eV_per_atom": 3.81, "band_gap_eV": 0.97, "gap_is_direct": false, "least_direct_gap_eV": 1.04, "density_g_per_cm3": 4.79, "volume_Å3_per_atom": 23.39, "magnetic_order": "antiferromagnetic", "kind_of_order_is_decided_in_this_method": true, "net_moment_μB_per_formula_unit": 0.0, "formation_energy_with_spin_orbit_eV_per_atom": -1.329, "band_gap_with_spin_orbit_eV": 0.64, "dimensions_of_bonding": 3, "is_polar": false, "nearest_neighbours_Å": {"Sb–S": 2.77, "Pu–S": 2.8, "Na–S": 2.92}, "neighbours": {"Na1": "6 S (4 at 2.94 and 2 at 2.95 Å) [NaS₆ octahedron, angles 87 to 93°]", "Na2": "6 S at 2.92 Å [NaS₆ octahedron, angles 87 to 93°]", "Pu": "6 S at 2.80 Å [PuS₆ octahedron, angles 87 to 93°]", "Sb": "6 S (2 at 2.77 and 4 at 2.78 Å) [SbS₆ octahedron, angles 87 to 93°]", "S1": "1 Sb at 2.77 Å, 2 Pu at 2.80 Å and 3 Na (2 at 2.92 and 1 at 2.95 Å)", "S2": "2 Sb at 2.78 Å, 1 Pu at 2.80 Å and 3 Na (1 at 2.92 and 2 at 2.94 Å)"}, "lowest_mixture_of_other_formulas": [{"formula": "NaPuS2", "space_group": "R-3m", "share_of_atoms": 0.5, "formation_energy_eV_per_atom": -1.938, "structure_is_by_analogy": true}, {"formula": "NaSbS2", "space_group": "C2/c", "share_of_atoms": 0.5, "formation_energy_eV_per_atom": -0.808, "structure_is_from": "the Materials Project"}], "energy_above_that_mixture_meV_per_atom": 30}, "notes_on_the_results": {"notes": ["Through its 6 S, Na1 shares edges with 6 Na, 4 Pu and 2 Sb, and corners with 6 Sb. Through its 6 S, Na2 shares edges with 6 Na, 2 Pu and 4 Sb, and corners with 6 Pu. Through its 6 S, Pu shares edges with 6 Na, 2 Pu and 4 Sb, and corners with 6 Na. Through its 6 S, Sb shares edges with 6 Na, 4 Pu and 2 Sb, and corners with 6 Na.", "The formation energy is relative to bcc Na, distorted δ-Pu (not its usual form, antiferromagnetic in r²SCAN, unlike the real metal), rhombohedral Sb and orthorhombic S₈.", "Its gap is called direct or indirect in the zone of the magnetic cell, which is twice as large as the crystal's primitive cell and folds its bands. r²SCAN puts the filled 5f levels of plutonium too high and the empty ones too low, so the real gap may be much wider than r²SCAN's."]}, "run_times": {"relaxation_and_ground_state": ["The learned potential PET-OMat, first guess at the structure, which DFT may not use (8 atoms): 11 s on 4 vCPUs (AMD EPYC).", "r²SCAN single point, 4 runs (8 atoms, spin-polarised): from 31 s (54 k-points) to 78 s (96 k-points, light settings) on 4 vCPUs (Intel Xeon), summing to 3.8 min.", "r²SCAN single point, 11 runs (spin-polarised): from 12 s (8 atoms, 240 k-points) to 47 s (16 atoms, 120 k-points) on 16 vCPUs, summing to 3.6 min.", "r²SCAN relaxation (8 atoms, 120 k-points, spin-polarised, 7 steps): 61 s on 16 vCPUs (AMD EPYC).", "r²SCAN single point with band energies, 4 runs (16 atoms, spin-polarised): from 22 s (3×3×3 k-mesh, bands at 11 k-points) to 85 s (120 k-points, bands at 30 k-points) on 16 vCPUs (Intel Xeon), summing to 3.7 min.", "r²SCAN+SOC single point with band energies, 2 runs (16 atoms, 3×3×3 k-mesh): 3.1 min (bands at 11 k-points) and 9.9 min (with a search for the band edges over many further k-points) on 16 vCPUs (Intel Xeon).", "Together these used 6.0 vCPU-hours."]}}